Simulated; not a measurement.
{"series": "Core levels after adsorption of compounds of Zr on bare monoclinic HfO₂(-111)", "what_changes": "the ligands", "about": "These values are gathered from the members' own records, and the series may have further members that aren't given here. A pair of members is compared in the methods that have both. The methods disagree on it if two put it in opposite orders, each by more than any stated margin, and it's otherwise too close to tell if one is within that margin. Signs are counted likewise. A percentage is null where the mean size is within the margin. Agreement between methods doesn't show that they're right.", "quantities": [{"quantity": "Zr 3d5/2 binding energy from the clean face's vacuum level, in eV", "methods_and_checks": ["Plane-wave PAW DFT in VASP 6.6.1, as the difference of total energies with and without a core hole, corrected on a surface for the hole's periodic images. Each functional takes the same structure, which r²SCAN+rVV10 in our DFT code relaxed, mostly from a learned potential's proposal. Each element's binding energies are tied to one measured line, so the functionals' agreement on their size shows little, and it's their changes between members that test them. The runs have a frozen core, and on our test molecules r²SCAN's 2p shifts of Al, Si, P and S were on average 6 to 7% larger than all-electron PySCF's, by up to 0.6 eV, and some metals' were off by as large a share or more. A small shift whose initial- and final-state parts nearly cancel can be off by a larger one. A member with unlike atoms of an element gives the sort that its note names. Unless the quantity names an element, that atom can be of another element from one member to the next, as the one that binds comes first. Outside metals each face has its own zero, its vacuum level, so a change of binding energy between faces includes that of their potentials, and spectra wouldn't show it as it stands. Members can differ in their site and coverage, and their own records have the known errors."], "members": [{"member": "ZrCl4", "note": "3d5/2 of Zr in ZrCl4, bonded to 4 Cl, and to 2 O of the surface; its own record has a doubt; its sort is unchecked against measurements", "r²SCAN": 187.53, "HSE06": 187.58, "PBEsol": 187.11}, {"member": "Zr(NMe2)4", "note": "3d5/2 of Zr in Zr(NMe2)4, bonded to 4 N, and to 2 O of the surface; its sort is unchecked against measurements", "r²SCAN": 185.79, "HSE06": 185.77, "PBEsol": 185.49}, {"member": "ZrCp(NMe2)3", "note": "3d5/2 of Zr in ZrCp(NMe2)3, bonded to 3 N and 5 C, and to 2 O of the surface; its sort is unchecked against measurements", "r²SCAN": 186.22, "HSE06": 186.17, "PBEsol": 185.92}], "agreement": {"margin": 0.1, "all methods": {"on_each_member's_sign": {"agree": 3, "disagree": 0}, "on_each_pair's_order": {"agree": 3, "disagree": 0}}, "HSE06 against r²SCAN": {"on_each_member's_sign": {"agree": 3, "disagree": 0}, "on_each_pair's_order": {"agree": 3, "disagree": 0}, "mean_difference": -0.00667, "mean_absolute_difference_as_percent_of_the_mean_size": 0.0, "mean_absolute_difference_in_changes_between_members_as_percent_of_their_mean_size": 5.7}, "PBEsol against r²SCAN": {"on_each_member's_sign": {"agree": 3, "disagree": 0}, "on_each_pair's_order": {"agree": 3, "disagree": 0}, "mean_difference": -0.34, "mean_absolute_difference_as_percent_of_the_mean_size": 0.2, "mean_absolute_difference_in_changes_between_members_as_percent_of_their_mean_size": 6.9}}}, {"quantity": "shift of the named atom's line from the free molecule's, in eV", "methods_and_checks": ["Plane-wave PAW DFT in VASP 6.6.1, as the difference of total energies with and without a core hole, corrected on a surface for the hole's periodic images. Each functional takes the same structure, which r²SCAN+rVV10 in our DFT code relaxed, mostly from a learned potential's proposal. Each element's binding energies are tied to one measured line, so the functionals' agreement on their size shows little, and it's their changes between members that test them. The runs have a frozen core, and on our test molecules r²SCAN's 2p shifts of Al, Si, P and S were on average 6 to 7% larger than all-electron PySCF's, by up to 0.6 eV, and some metals' were off by as large a share or more. A small shift whose initial- and final-state parts nearly cancel can be off by a larger one. A member with unlike atoms of an element gives the sort that its note names. Unless the quantity names an element, that atom can be of another element from one member to the next, as the one that binds comes first. Outside metals each face has its own zero, its vacuum level, so a change of binding energy between faces includes that of their potentials, and spectra wouldn't show it as it stands. Members can differ in their site and coverage, and their own records have the known errors."], "members": [{"member": "ZrCl4", "note": "3d5/2 of Zr in ZrCl4, bonded to 4 Cl, and to 2 O of the surface; counted from free ZrCl4's Zr bonded to 4 Cl; its own record has a doubt; its sort is unchecked against measurements", "r²SCAN": -1.82, "HSE06": -1.77, "PBEsol": -1.84}, {"member": "Zr(NMe2)4", "note": "3d5/2 of Zr in Zr(NMe2)4, bonded to 4 N, and to 2 O of the surface; counted from free Zr(NMe2)4's Zr bonded to 4 N; its sort is unchecked against measurements", "r²SCAN": 0.57, "HSE06": 0.55, "PBEsol": 0.56}, {"member": "ZrCp(NMe2)3", "note": "3d5/2 of Zr in ZrCp(NMe2)3, bonded to 3 N and 5 C, and to 2 O of the surface; counted from free ZrCp(NMe2)3's Zr bonded to 3 N and 5 C; its sort is unchecked against measurements", "r²SCAN": 0.76, "HSE06": 0.77, "PBEsol": 0.73}], "agreement": {"margin": 0.1, "all methods": {"on_each_member's_sign": {"agree": 3, "disagree": 0}, "on_each_pair's_order": {"agree": 3, "disagree": 0}}, "HSE06 against r²SCAN": {"on_each_member's_sign": {"agree": 3, "disagree": 0}, "on_each_pair's_order": {"agree": 3, "disagree": 0}, "mean_difference": 0.0133, "mean_absolute_difference_as_percent_of_the_mean_size": 2.5, "mean_absolute_difference_in_changes_between_members_as_percent_of_their_mean_size": 2.7}, "PBEsol against r²SCAN": {"on_each_member's_sign": {"agree": 3, "disagree": 0}, "on_each_pair's_order": {"agree": 3, "disagree": 0}, "mean_difference": -0.02, "mean_absolute_difference_as_percent_of_the_mean_size": 1.9, "mean_absolute_difference_in_changes_between_members_as_percent_of_their_mean_size": 0.8}}}, {"quantity": "shift from the substrate's own line, of a surface atom that the species has changed, in eV", "methods_and_checks": ["Plane-wave PAW DFT in VASP 6.6.1, as the difference of total energies with and without a core hole, corrected on a surface for the hole's periodic images. Each functional takes the same structure, which r²SCAN+rVV10 in our DFT code relaxed, mostly from a learned potential's proposal. Each element's binding energies are tied to one measured line, so the functionals' agreement on their size shows little, and it's their changes between members that test them. The runs have a frozen core, and on our test molecules r²SCAN's 2p shifts of Al, Si, P and S were on average 6 to 7% larger than all-electron PySCF's, by up to 0.6 eV, and some metals' were off by as large a share or more. A small shift whose initial- and final-state parts nearly cancel can be off by a larger one. A member with unlike atoms of an element gives the sort that its note names. Unless the quantity names an element, that atom can be of another element from one member to the next, as the one that binds comes first. Outside metals each face has its own zero, its vacuum level, so a change of binding energy between faces includes that of their potentials, and spectra wouldn't show it as it stands. Members can differ in their site and coverage, and their own records have the known errors."], "members": [{"member": "ZrCl4", "note": "4f7/2 of surface Hf bonded to 6 O, and to Cl of the species; its own record has a doubt; its sort is unchecked against measurements", "r²SCAN": 0.04, "HSE06": 0.05, "PBEsol": 0.02}, {"member": "Zr(NMe2)4", "note": "4f7/2 of surface Hf bonded to 6 O, and to N of the species; its sort is unchecked against measurements", "r²SCAN": -0.22, "HSE06": -0.21, "PBEsol": -0.22}, {"member": "ZrCp(NMe2)3", "note": "4f7/2 of surface Hf bonded to 6 O, and to N of the species; its sort is unchecked against measurements", "r²SCAN": -0.23, "HSE06": -0.23, "PBEsol": -0.22}], "agreement": {"margin": 0.1, "all methods": {"on_each_member's_sign": {"agree": 2, "disagree": 0, "too_close_to_tell": 1}, "on_each_pair's_order": {"agree": 2, "disagree": 0, "too_close_to_tell": 1}}, "HSE06 against r²SCAN": {"on_each_member's_sign": {"agree": 2, "disagree": 0, "too_close_to_tell": 1}, "on_each_pair's_order": {"agree": 2, "disagree": 0, "too_close_to_tell": 1}, "mean_difference": 0.00667, "mean_absolute_difference_as_percent_of_the_mean_size": 4.1, "mean_absolute_difference_in_changes_between_members_as_percent_of_their_mean_size": 3.7}, "PBEsol against r²SCAN": {"on_each_member's_sign": {"agree": 2, "disagree": 0, "too_close_to_tell": 1}, "on_each_pair's_order": {"agree": 2, "disagree": 0, "too_close_to_tell": 1}, "mean_difference": -0.00333, "mean_absolute_difference_as_percent_of_the_mean_size": 6.1, "mean_absolute_difference_in_changes_between_members_as_percent_of_their_mean_size": 11.1}}}, {"quantity": "N 1s binding energy from the clean face's vacuum level, in eV", "methods_and_checks": ["Plane-wave PAW DFT in VASP 6.6.1, as the difference of total energies with and without a core hole, corrected on a surface for the hole's periodic images. Each functional takes the same structure, which r²SCAN+rVV10 in our DFT code relaxed, mostly from a learned potential's proposal. Each element's binding energies are tied to one measured line, so the functionals' agreement on their size shows little, and it's their changes between members that test them. The runs have a frozen core, and on our test molecules r²SCAN's 2p shifts of Al, Si, P and S were on average 6 to 7% larger than all-electron PySCF's, by up to 0.6 eV, and some metals' were off by as large a share or more. A small shift whose initial- and final-state parts nearly cancel can be off by a larger one. A member with unlike atoms of an element gives the sort that its note names. Unless the quantity names an element, that atom can be of another element from one member to the next, as the one that binds comes first. Outside metals each face has its own zero, its vacuum level, so a change of binding energy between faces includes that of their potentials, and spectra wouldn't show it as it stands. Members can differ in their site and coverage, and their own records have the known errors."], "members": [{"member": "Zr(NMe2)4", "note": "1s of N in Zr(NMe2)4, bonded to 2 C and Zr, and to Hf of the surface; its sort is unchecked against measurements", "r²SCAN": 402.82, "HSE06": 402.89, "PBEsol": 402.99}, {"member": "ZrCp(NMe2)3", "note": "1s of N in ZrCp(NMe2)3, bonded to 2 C and Zr, and to Hf of the surface; the mean of 1 at 402.89 and 1 at 403.20 in r²SCAN; its sort is unchecked against measurements", "r²SCAN": 403.05, "HSE06": 403.12, "PBEsol": 403.21}], "agreement": {"margin": 0.1, "all methods": {"on_each_member's_sign": {"agree": 2, "disagree": 0}, "on_each_pair's_order": {"agree": 1, "disagree": 0}}, "HSE06 against r²SCAN": {"on_each_member's_sign": {"agree": 2, "disagree": 0}, "on_each_pair's_order": {"agree": 1, "disagree": 0}, "mean_difference": 0.07, "mean_absolute_difference_as_percent_of_the_mean_size": 0.0, "mean_absolute_difference_in_changes_between_members_as_percent_of_their_mean_size": 0.0}, "PBEsol against r²SCAN": {"on_each_member's_sign": {"agree": 2, "disagree": 0}, "on_each_pair's_order": {"agree": 1, "disagree": 0}, "mean_difference": 0.165, "mean_absolute_difference_as_percent_of_the_mean_size": 0.0, "mean_absolute_difference_in_changes_between_members_as_percent_of_their_mean_size": 4.3}}}, {"quantity": "C 1s binding energy from the clean face's vacuum level, in eV", "methods_and_checks": ["Plane-wave PAW DFT in VASP 6.6.1, as the difference of total energies with and without a core hole, corrected on a surface for the hole's periodic images. Each functional takes the same structure, which r²SCAN+rVV10 in our DFT code relaxed, mostly from a learned potential's proposal. Each element's binding energies are tied to one measured line, so the functionals' agreement on their size shows little, and it's their changes between members that test them. The runs have a frozen core, and on our test molecules r²SCAN's 2p shifts of Al, Si, P and S were on average 6 to 7% larger than all-electron PySCF's, by up to 0.6 eV, and some metals' were off by as large a share or more. A small shift whose initial- and final-state parts nearly cancel can be off by a larger one. A member with unlike atoms of an element gives the sort that its note names. Unless the quantity names an element, that atom can be of another element from one member to the next, as the one that binds comes first. Outside metals each face has its own zero, its vacuum level, so a change of binding energy between faces includes that of their potentials, and spectra wouldn't show it as it stands. Members can differ in their site and coverage, and their own records have the known errors."], "members": [{"member": "Zr(NMe2)4", "note": "1s of C in Zr(NMe2)4, bonded to 3 H and N; the mean of 7 at 290.59 and 1 at 290.86 in r²SCAN; its sort is unchecked against measurements", "r²SCAN": 290.63, "HSE06": 290.63, "PBEsol": 290.62}, {"member": "ZrCp(NMe2)3", "note": "1s of C in ZrCp(NMe2)3, bonded to 3 H and N, and to Hf of the surface; its sort is unchecked against measurements", "r²SCAN": 290.95, "HSE06": 291.01, "PBEsol": 290.87}], "agreement": {"margin": 0.1, "all methods": {"on_each_member's_sign": {"agree": 2, "disagree": 0}, "on_each_pair's_order": {"agree": 1, "disagree": 0}}, "HSE06 against r²SCAN": {"on_each_member's_sign": {"agree": 2, "disagree": 0}, "on_each_pair's_order": {"agree": 1, "disagree": 0}, "mean_difference": 0.03, "mean_absolute_difference_as_percent_of_the_mean_size": 0.0, "mean_absolute_difference_in_changes_between_members_as_percent_of_their_mean_size": 18.8}, "PBEsol against r²SCAN": {"on_each_member's_sign": {"agree": 2, "disagree": 0}, "on_each_pair's_order": {"agree": 1, "disagree": 0}, "mean_difference": -0.045, "mean_absolute_difference_as_percent_of_the_mean_size": 0.0, "mean_absolute_difference_in_changes_between_members_as_percent_of_their_mean_size": 21.9}}}]}